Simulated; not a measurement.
{"formula": "Sr4SeS3", "space_group": "C2/m", "property": "point defect", "of": {"defect": "Se vacancy"}, "method": {"name": "DD-RSH-CAM supercell at one k-point, with the atoms held where r²SCAN+rVV10 left them after a search in PBEsol, and corrected for its size", "program": "VASP 6.6.1, with our DFT code for the band gap and the permittivities, and pydefect 0.10.1 for the correction", "known_error": "Seven anion vacancies' levels were 0.2 eV from measured ones on average."}, "notes": ["Charges from +2 to 0 were calculated, in a supercell of 48 atoms whose images lie 11.4 Å apart. There, at one mean-value k-point, away from Γ, VASP relaxed six defect structures with PBEsol, and then, with r²SCAN+rVV10, the best at each charge that the defect held. A relaxation stops, often at its first step in the second functional, once it is predicted to gain under 4 meV more in the first or 8 meV in the second, and that gain is counted. One that runs out of steps may have up to 50 meV left. The size correction (after Kumagai and Oba) uses a static permittivity of 10.3.", "The remaining notes are on the crystal's structure and ground state.", "The gap in r²SCAN+rVV10 is typically 20 to 30% too narrow, by our tests."], "caution": "Some of these results are doubtful; see the notes after them.", "values": {"host_band_gap_eV": 4.04, "stable_charges": [2, 1, 0], "further_charges_may_be_stable": true, "transition_levels": [{"charges": "+2/+1", "above_valence_band_eV": 2.11, "below_conduction_band_eV": 1.94}, {"charges": "+1/0", "above_valence_band_eV": 3.26, "below_conduction_band_eV": 0.78}]}, "structure": {"cell": {"a": 14.241, "b": 4.293, "c": 7.44, "beta": 100.04}, "sites": [["Sr", "4i", 0.1255, 0, 0.3804], ["Sr", "4i", 0.3714, 0, 0.129], ["Se", "2a", 0, 0, 0], ["S", "2d", 0, 0.5, 0.5], ["S", "4i", 0.2514, 0, 0.7491]], "relaxed_in": "r²SCAN+rVV10", "starting_structure": "a calculated one from the Materials Project"}, "ground_state": {"method": "r²SCAN+rVV10", "program": "our DFT code", "energy_above_hull_meV_per_atom": 5, "magnetic_order": "none"}, "notes_on_the_results": {"notes": ["VASP then ran DD-RSH-CAM on three of the defect's structures and on the perfect cell, with the atoms held. Those are the states that were stable in r²SCAN or might become so, and the hybrid hasn't tested any other charge. The valence-band top is the perfect cell's highest level, moved by r²SCAN's step from its k-point to the true top, and the gap of 4.0 eV is DD-RSH-CAM's by our DFT code. DD-RSH-CAM's share of exact exchange falls from 100% at short range to 23% at long range, which is the inverse of the crystal's electronic permittivity, and is half way between at 0.4 Å.", "As the Fermi level rises through the gap, the defect's charge goes from +2 to +1, then 0. (+2/+1) lies 2.11 eV above the valence-band top and 1.94 eV below the conduction-band bottom. (+1/0) lies 3.26 eV above the valence-band top and 0.78 eV below the conduction-band bottom. No negative state was found to be stable in the gap.", "Counting from the valence-band top, the study from r²SCAN+rVV10's energies, in HSE06's gap of 3.3 eV, has (+2/+1) at 1.49 eV; (+1/0) at 2.76 eV. That puts (+2/+1) 1.79 eV and (+1/0) 0.51 eV below HSE06's conduction-band bottom.", "At a charge of +2, its 6 nearest Sr (at first 3.08 Å away) move about 0.2 Å outwards. At a charge of +1, with one unpaired electron and 66% of the atoms' spin on six Sr, its 6 nearest Sr (at first 3.08 Å away) move about 0.05 Å outwards. At a charge of 0, its 6 nearest Sr (at first 3.08 Å away) move about 0.05 Å inwards.", "No run was made at a negative charge, since the search stops where PBEsol shows no level of the defect's own for more electrons, so such a state isn't ruled out."]}, "run_times": {"this_property": ["Our DFT code, r²SCAN DFPT permittivity and Born charges with their ground state (8 atoms, 48 k-points, further k-points of its own for the field's response): 79 s on 4 vCPUs (Intel Xeon Platinum 8488C).", "Our DFT code, RPA@r²SCAN dielectric matrix at one q-point with its ground state (8 atoms, 4 k-points, 934 empty bands, 150 eV screening cutoff): 30 s on 16 vCPUs (Intel Xeon).", "Our DFT code, DD-RSH-CAM single point (8 atoms, 48 k-points): 28 s on 16 vCPUs (AMD EPYC).", "Our DFT code, r²SCAN single point, 2 runs (8 atoms): 8 s (48 k-points) and 12 s (200 k-points) on 4 vCPUs (AMD EPYC).", "Our DFT code, r²SCAN single point with band energies, 3 runs (8 atoms, 48 k-points): from 8 s (bands at 15 k-points) to 19 s (bands at 97 k-points) on 4 vCPUs (AMD EPYC), summing to 37 s.", "Our DFT code, HSE06 single point (8 atoms, 48 k-points): 23 s on 16 vCPUs (AMD EPYC).", "Our DFT code, r²SCAN single point with band energies (8 atoms, 80 k-points, bands at 4 k-points): 8 s on 4 vCPUs (AMD EPYC 9R45).", "Our DFT code, r²SCAN DFPT Γ-point phonons, permittivity and Born charges with their ground state (8 atoms, 48 k-points, further k-points of its own for the field's response): 2.2 min on 4 vCPUs (Intel Xeon Platinum 8488C).", "pydefect, finite-size charge corrections, 8 runs: 1 to 4 s each on 4 vCPUs, summing to 19 s.", "Its runs, timed or not, include those on the perfect crystal, and the semilocal search for the defect's structures."]}}